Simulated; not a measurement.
{"formula": "RbPrCr2O8", "space_group": "P-3m1", "property": "orbital make-up of the electronic states", "method": {"name": "r²SCAN, with Löwdin's projections of the states", "program": "our DFT code", "known_error": "In our tests on 61 crystals, our DFT code and VASP agreed within 0.05 eV on a centre and 1 point on a share nine times in ten, but another choice of orbitals often changes a share by 10 to 60% of itself, and typically moves a centre by 0.1 eV, or by 0.3 for an early metal's d and 0.7 for a metal's p."}, "notes": ["Our DFT code projects the states on free atoms' orbitals, made orthogonal by Löwdin's method, and our own script averages over energy, so counts and shares are approximate.", "A shell's centre is the mean energy of the middle 80% of its filled states, over all its element's atoms, and its marks are the means around their 10% and 90% points. Its count includes its share of the bonds, so a formally empty shell has one too.", "What a shell has below the lowest energy that is counted, as in the 2s bands of N, O and F, is left out, so its count can be short.", "Energies are from the valence-band top, and states are counted down to −12 eV, or −17 for Rb 4p. A shell may have gaps between its marks, so its centre is a mean and needn't be a level. Weight in a distant band can pull a mark far out, and the centre too.", "The shares of the highest filled and the lowest empty state are means over any states that are degenerate with them. Those within 0.3 eV can differ, since a flatter band nearby can outweigh that state.", "The rest of the states lies in shells that aren't named, such as most elements' outer s, or in no orbital, as between the atoms. Most metals' empty p shells aren't projected on, so their neighbours' counts and shares take in part of that weight.", "The d shell of Pr is wide enough to take in part of the neighbours' states, so its weight in the filled states can be too high.", "These states are calculated without spin–orbit coupling, which would split Rb 4p.", "The remaining notes are on the crystal's structure and ground state.", "Pr is calculated as trivalent, with its 4f electrons held in the core, so their moment and levels are left out. Its PAW file is pslibrary's, regenerated with an added f projector that was set by agreement with VASP.", "Pr's filled 4f level can really lie above the anions' bands, and narrow the gap greatly.", "The gap in r²SCAN is usually too narrow, unless a real 4f level lies inside it."], "values": {"filled_shells": {"Rb 4p": {"electrons_per_atom": 6.0, "centre_eV": -8.01, "lower_mark_eV": -8.1, "upper_mark_eV": -8.0}, "Pr 5d": {"electrons_per_atom": 1.1, "centre_eV": -2.58, "lower_mark_eV": -3.9, "upper_mark_eV": -0.6}, "Cr 3d": {"electrons_per_atom": 3.9, "centre_eV": -3.37, "lower_mark_eV": -3.9, "upper_mark_eV": -2.9}, "O 2p": {"electrons_per_atom": 4.7, "centre_eV": -1.75, "lower_mark_eV": -3.6, "upper_mark_eV": -0.2}}, "shares_within_0.3_eV_of_the_valence_band_top_percent": {"O 2p": 98, "the rest": 1}, "shares_within_0.3_eV_of_the_conduction_band_bottom_percent": {"Cr 3d": 52, "O 2p": 33, "Pr 5d": 10, "the rest": 5}, "shares_of_the_highest_filled_state_percent": {"O 2p": 100}, "shares_of_the_lowest_empty_state_percent": {"Cr 3d": 53, "O 2p": 28, "Pr 5d": 15, "the rest": 4}}, "structure": {"cell": {"a": 5.841, "c": 7.961}, "sites": [["Rb", "1a", 0, 0, 0], ["Pr", "1b", 0, 0, 0.5], ["Cr", "2d", "1/3", "2/3", 0.2388], ["O", "2d", "1/3", "2/3", 0.0387], ["O", "6i", 0.1791, 0.8209, 0.3079]], "relaxed_in": "r²SCAN", "starting_structure": "a calculated one from the Alexandria database"}, "ground_state": {"method": "r²SCAN", "program": "our DFT code", "energy_above_hull_meV_per_atom": 12, "magnetic_order_without_4f_moments": "none"}, "notes_on_the_results": {"notes": ["The highest energy at which Rb 4p holds most of the states is −7.97 eV, and the next band begins 3.95 eV above that."]}, "run_times": {"this_property": ["Our DFT code, r²SCAN single point with density of states (12 atoms, 100 k-points, 847-point k-mesh for the density of states): 16 s on 16 vCPUs (Intel Xeon)."]}}